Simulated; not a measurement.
{"formula": "AgAlTe2", "space_group": "I-42d", "property": "barrier to an ion's migration", "of": {"ion": "Ag", "charge": 1, "mechanism": "vacancy", "path": "the easiest"}, "method": {"name": "r²SCAN+rVV10 in a supercell, on paths from nudged elastic bands in the learned potential PET-MAD", "program": "The DFT code, with UPET 0.3.1 and ASE 3.30 for the paths", "known_error": "For vacancies of singly charged cations in eleven crystals in our tests, plain r²SCAN missed measured barriers by 0.1 eV on average, and at worst by 0.3 eV."}, "notes": ["The barrier is the least energy, above the lowest form of one isolated vacancy, at which the hops that were found join into an endless path. The energy to make the vacancy, its binding to other defects, and zero-point motion are left out.", "The supercell has 64 atoms and repeats every 12.7 Å, with the crystal's lattice held. The vacancy is made by removing Ag⁺, against a uniform background charge, so no polaron goes with it.", "The potential's own values, the neighbours at the saddle and the size corrections come from structures that the learned potential PET-MAD relaxed and DFT didn't. The potential was trained on r²SCAN, and has no notion of charge.", "Each energy has its own size correction, for the strain between the defect and its periodic copies, which the potential finds in a cell of 320 atoms.", "The search follows a limited number of forms and hops, and can miss a lower path.", "Fixed settings of the search for hops, unless a run says otherwise: BFGS relaxes the defect's forms to 0.015 eV/Å or for 150 steps, whichever comes first. A band starts with 5 to 9 images between its ends, and has springs of 1 eV/Å² and the improved tangent. FIRE moves it to 0.3 eV/Å or for 25 steps, and then, with its top image climbing and looser limits for the others, to 0.04 eV/Å or for 80 steps. A band that passes a resting place is split there. A top image that hasn't settled is then moved on its own, by BFGS. A hop is given up if its ends relax to other places, if over 0.12 eV/Å is left on its top image, or if an atom jumps over 2.2 Å between images. In a larger cell BFGS relaxes each form and saddle to 0.01 eV/Å or for 110 steps, with a saddle kept from moving along its band. Any band still running 120 minutes into the search is stopped, and so is any relaxation at 180 minutes.", "Fixed settings of DFT's correction of a hop: it takes up to 10 quasi-Newton steps, which start from the potential's force constants and move no atom over 0.2 Å. They end once the next is predicted to change the energy by under 0.02 eV, or 0.06 after the last that is allowed, and that change is added. A saddle whose first forces reach 0.15 eV/Å (rms) is also tested by a step off it, if any step is left.", "The values leave out spin–orbit coupling.", "The remaining notes are on the crystal's structure and ground state.", "r²SCAN+rVV10 puts Cu's and Ag's filled d levels too high, so such a compound's gap is typically 0.6 to 1.1 eV too narrow, and can close.", "With spin–orbit coupling a gap in r²SCAN+rVV10 is usually too narrow, so it needn't be nearer the real one than the gap without."], "caution": "Some of these results are doubtful; see the notes after them.", "structure": {"cell": {"a": 6.344, "c": 12.019}, "sites": [["Ag", "4a", 0, 0, 0], ["Al", "4b", 0, 0, 0.5], ["Te", "8d", 0.2706, 0.25, 0.125]], "relaxed_in": "r²SCAN+rVV10", "starting_structure": "a measured one from the Crystallography Open Database"}, "values": {"barrier_eV": 0.5, "path_crosses_the_crystal": "in all three directions", "hops_calculated_in_DFT": [{"between": "two Ag sites", "length_Å": 4.37, "direction": "along ⟨201⟩", "saddle_above_the_lowest_form_eV": 0.5}], "neighbours_of_the_moving_ion": {"at_the_limiting_saddle": "5 Te at 2.72 to 3.18 Å and 2 Al at 3.30 Å", "nearest_other_atom_there": "Te at 3.92 Å", "nearest_Te_there_had_they_not_moved": "2.51 to 3.31 Å", "nearest_Te_when_it_is_on_its_lattice_site": "4 at 2.78 Å"}, "size_correction_in_the_barrier_eV": -0.01, "by_the_learned_potential_alone": {"barrier_eV": 0.57, "energies_along_the_limiting_hop_without_size_correction_eV": [0.0, 0.11, 0.29, 0.45, 0.55, 0.58, 0.53, 0.44, 0.28, 0.1, 0.0], "limiting_hop_bows_by_Å": 0.9}}, "ground_state": {"method": "r²SCAN+rVV10", "program": "dft", "energy_above_hull_meV_per_atom": 0, "magnetic_order": "none"}, "notes_on_the_results": {"notes": ["For the vacancy and the saddle, DFT's energy is that of a structure which the potential relaxed and DFT didn't, since DFT's forces on it were already small.", "On the potential's vacancy and saddle, r²SCAN+rVV10 found forces of 0.03 eV/Å (rms), so small that the energy to be gained by relaxing was only estimated.", "In the supercell the potential has 0.58 eV for the saddle that limits its own easiest path, and on the same structures, with no atom moved, a second potential, PET-OMat, has 0.50 eV."]}, "run_times": {"this_property": ["The learned potential PET-MAD, relaxations and nudged elastic bands for a vacancy's hops (63 atoms, at least 1 path, minima and saddles relaxed again with 319 atoms): 61 s on 16 vCPUs (Intel Xeon).", "The learned potential PET-MAD, finite-difference Hessian to precondition DFT's steps, 2 runs (63 atoms): 58 to 60 s each on 4 vCPUs (AMD EPYC).", "r²SCAN+rVV10 single point, 2 runs (63 atoms, 1 k-point, charged cell): 17 s each on 16 vCPUs (AMD EPYC).", "Together these used 33 vCPU-minutes."]}}